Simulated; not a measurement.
{"formula": "WOCl4", "space_group": "I4", "property": "relaxed structure and ground state", "method": {"name": "MS2", "program": "VASP 6.6.1", "in_general": "The crystal is relaxed with density functional theory in VASP, a plane-wave PAW code, using MS2, a meta-GGA functional, with spin. DFT starts from a learned potential's guess (PET-MAD or PET-OMat) where that lies near the starting structure, and from the starting structure too where the guess goes far. A few collinear magnetic orders are tried wherever a moment survives, and the relaxation keeps the starting symmetry unless such an order lowers it. All this is at 0 K, for perfectly ordered crystals, without zero-point energy, spin–orbit coupling, a Hubbard U or long-range dispersion forces. VASP gives the energies, forces and stresses, and our own optimiser moves the atoms and the cell, with the stress corrected for the finite cutoff. In our tests, runs on one structure settled in states up to 0.17 eV per atom apart, and volumes were up to 8% too small."}, "values": {"volume_Å3_per_atom": 26.6, "density_g_per_cm3": 3.55, "formation_energy_eV_per_atom": -1.226, "band_gap_eV": 2.11, "least_direct_gap_eV": 2.28, "magnetic_order": "none"}, "structure": {"cell": {"a": 9.023, "c": 3.92}, "sites": [["W", "2a", 0, 0, 0], ["O", "2a", 0, 0, 0.4419], ["Cl", "8c", 0.062, 0.7562, 0.9243]], "relaxed_in": "MS2", "starting_structure": "a measured one from the Crystallography Open Database", "before_relaxation": {"space_group": "I4", "cell": {"a": 8.48, "c": 3.995}, "sites": [["W", "2a", 0, 0, 0], ["O", "2a", 0, 0, 0.455], ["Cl", "8c", 0.0669, 0.7416, 0.9211]]}}, "measured": ["Measured at an unlisted temperature: a = 8.480 Å and c = 3.995 Å (Hess and Hartung, Zeitschrift für anorganische und allgemeine Chemie 344, 157, 1966; COD 1537407). The relaxed volume is 11.1% larger. In the measured cell, the relaxed fractional coordinates put every atom within 0.14 Å of its measured place."], "notes_on_the_results": {"notes": ["Relaxed WOCl₄: space group I4, 6 atoms in the primitive cell, 26.60 Å³ per atom, 3.55 g/cm³", "Neighbours: W has 2 O at 1.73 and 2.19 Å and 4 Cl at 2.29 Å [WO₂Cl₄ octahedron, uneven bonds, angles 83 to 97°]. O has 2 W at 1.73 and 2.19 Å (180° apart). Cl has 1 W at 2.29 Å. The shortest W–W distance is 3.92 Å.", "The strongest bonds, judged by their lengths, form chains, and the shortest contact between those is Cl–Cl at 3.89 Å.", "Formation energy: −1.226 eV per atom, from bcc W (space group Im-3m), O₂ molecules and Cl₂ molecules.", "Magnetism: no moments survive from a start with parallel spins.", "Band gap (MS2): 2.11 eV, indirect, from a point near k = (0.13, 0.8, 0.36) to Γ. The least direct gap is 2.28 eV, at a point near k = (0.07, 0.2, 0.04). Here k is in the reciprocal axes of the conventional cell."]}, "run_times": {"this_calculation": ["VASP, MS2 single point (6 atoms, 45 k-points, spin-polarised, light settings): 71 s on 4 vCPUs (AMD EPYC).", "The learned potential PET-OMat, finite-difference Hessian to precondition DFT's relaxation, 2 runs (6 atoms): 11 to 14 s each on 4 vCPUs (AMD EPYC).", "VASP, MS2 relaxation (6 atoms, 45 k-points, 5 steps): 3.8 min on 4 vCPUs (AMD EPYC).", "VASP, MS2 relaxation (6 atoms, 160 k-points, 3 steps): 2.4 min on 16 vCPUs (AMD EPYC).", "VASP, MS2 single point with band energies (6 atoms, 81 k-points, bands at 132 k-points): 4.9 min on 4 vCPUs (AMD EPYC).", "Together these used 79 vCPU-minutes."]}}